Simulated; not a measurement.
{"material": "amorphous SiO₂/largely crystalline HfO₂ with an oxide layer of 75% Al and 25% La", "family": "dipole layers between amorphous silica and largely crystalline hafnia", "design": {"dopant": "Al", "codopant": "La", "share": 25}, "added_cations_1e14_per_cm2": {"Al": 5.44, "La": 1.81}, "method": "Learned potentials made this structure. NEP89 quenched the two films, and PET-MAD relaxed them, and then, with every mass set to 25 u, melted the middle of the stack at 5000 K, held it at 3200 K for 4.5 ps, cooled it to 1400 K in 9 ps and then to 100 K, and relaxed it. r²SCAN at 500 eV (PAW, Γ point, dipole correction) then relaxed it for up to 12 steps, towards 0.12 eV/Å. Atoms tagged 0 stayed where the potentials put them, and those tagged 2 moved as one body. The undoped stacks' and crystalline oxides' values were calculated beforehand in the DFT code, with the same PAW files. A threshold shift is the vacuum step of a blank, which is the same stack with a layer of HfO₂, less this stack's.", "check_against_measurements": "This method missed its check: for six elements, differences between mean shifts were 0.32 V off, where 0.25 was allowed and predicting no change gives 0.44. That supports a large change's direction, and not its size. The other quantities are unchecked. Measured with Al alone, in other stacks: +40 mV for each 10¹⁴/cm² (Suarez-Segovia et al., IEEE Electron Device Letters), and +0.12 V for 0.56 nm of its oxide (Zheng et al., IEEE Transactions on Electron Devices, 2022).", "limits": "There is no silicon channel, gate metal or fixed charge, and the layer was put at the interface by hand. The potentials have no explicit long-range electrostatics. PET-MAD's energies favour large dipoles more than r²SCAN's do, so it probably exaggerates differences between layers. The slab's free faces can set its gap. The melt's height is fixed by an assumed volume for each oxide, which the added thickness mostly repeats.", "note": "This is one small glass. Its step scatters from glass to glass by 0.6 to 1.2 V, depending on the layer, so only the mean of many is a prediction. A state's shares are as the DFT code divides it among the atoms, and another division would give other shares.", "zero_of_the_shifts": "The blank only adds HfO₂ to HfO₂, which should shift nothing, yet its vacuum step lies 0.26 ± 0.05 V from that of the stack with no layer, for an unknown cause. So the zero of these shifts is unsure by about that much, and those from the blank were mostly more negative than the measured ones. This layer's mean shift is negative from the blank and positive from the stack with no layer, so the calculation doesn't show which way it moves a threshold.", "threshold_shift_of_all_cells_V": {"mean": -0.22, "standard_error": 0.081, "cells": 126, "mean_from_the_stack_with_no_layer": 0.052}, "r2SCAN": {"vacuum_step_hafnia_less_silica_eV": -2.116, "slab_gap_eV": 3.052, "highest_filled_state_shares": {"O": 0.94, "Si": 0.0, "Hf": 0.03, "La": 0.0, "Al": 0.02}, "lowest_empty_state_shares": {"O": 0.4, "Si": 0.0, "Hf": 0.59, "La": 0.0, "Al": 0.0}, "threshold_shift_V": 0.49, "largest_force_left_eV_per_angstrom": 0.099, "dopants": {"Al": {"effective_coordination_number": 4.16, "oxygen_bond_angstrom": 1.794, "share_of_its_oxygens_on_Si": 0.3, "share_of_its_oxygens_on_Hf": 0.65}, "La": {"effective_coordination_number": 4.37, "oxygen_bond_angstrom": 2.377, "share_of_its_oxygens_on_Si": 0.44, "share_of_its_oxygens_on_Hf": 0.44}}, "Si_O_Si_bridges": 43, "oxygens_on_one_Si": 10, "O_O_bonds": 0}, "structure_from_the_learned_potentials": {"cell_angstrom": [10.5, 10.5, 29.0], "elements": "O Si O O O O O O O O O O O Si Si Si O O Si Si O O O O Si Si O Si Si O Si O Si O O O O Si O Si Si O O O Si O O O O O Si O O O O O O O Si O Si O Si O O Si Si Si Si O O O O Hf O O O Hf O O O Hf O O Hf O O Hf Hf O O Hf O O O O Hf O O O O Hf Hf O Hf O Hf Hf O Hf O O O Hf O O Hf O O Hf O O O Hf Hf O Hf O O O O Hf Hf O O Hf O O O O O Hf O O La O Al Al Al O O O O Al La O Al O O O Al O O O", "tags": "10011000111011110011001000001110011011000111110101101001111000011100110012112122211122112221111112212122222121121222112122112111221221122111222111111111111111111111", "positions_angstrom": [[7.244, 9.087, 12.28], [8.002, 7.991, 6.212], [7.133, 3.147, 7.583], [7.858, 6.523, 9.655], [2.606, 6.425, 11.122], [8.863, 3.274, 5.675], [6.727, 7.056, 5.825], [1.797, 2.548, 8.662], [9.155, 7.389, 12.338], [2.282, 9.947, 15.205], [5.05, 5.813, 10.241], [3.029, 1.208, 6.748], [9.78, 10.012, 12.279], [6.195, 10.337, 12.08], [9.84, 3.455, 12.102], [0.913, 6.064, 15.425], [7.755, 9.486, 5.55], [6.931, 1.698, 5.326], [3.73, 7.386, 14.29], [2.601, 7.991, 11.468], [6.109, 5.636, 7.958], [7.339, 0.576, 7.686], [0.041, 3.109, 10.665], [2.779, 5.827, 8.563], [5.842, 5.8, 6.371], [6.678, 1.872, 8.453], [9.803, 2.257, 8.13], [6.895, 0.259, 6.127], [4.869, 9.211, 9.645], [10.062, 5.004, 12.532], [9.135, 6.099, 13.299], [10.271, 7.116, 8.343], [10.006, 3.238, 6.812], [1.192, 8.709, 11.138], [2.325, 6.926, 15.092], [5.298, 10.439, 6.13], [5.597, 3.066, 11.949], [6.995, 2.475, 11.528], [10.113, 4.796, 7.258], [2.876, 5.554, 6.964], [8.895, 7.682, 9.001], [7.134, 2.109, 9.954], [8.247, 3.377, 11.92], [5.702, 10.294, 10.527], [8.764, 8.805, 11.752], [10.328, 2.544, 13.356], [8.03, 8.326, 7.796], [3.198, 4.027, 10.69], [1.516, 6.285, 6.379], [7.619, 8.739, 15.597], [0.726, 10.25, 11.442], [4.183, 9.732, 8.295], [7.226, 1.07, 12.362], [0.881, 2.665, 6.163], [4.234, 6.1, 6.24], [9.03, 8.799, 10.154], [10.096, 6.596, 14.554], [3.704, 8.719, 10.594], [3.412, 5.453, 10.046], [3.01, 3.944, 6.77], [10.464, 6.344, 6.919], [6.355, 4.455, 5.555], [4.367, 0.51, 7.333], [4.66, 6.104, 13.906], [0.474, 0.639, 10.089], [6.242, 6.466, 9.324], [2.219, 2.569, 7.082], [7.271, 3.165, 5.97], [0.389, 2.136, 9.403], [5.831, 8.018, 9.217], [9.401, 7.14, 5.913], [5.075, 1.674, 8.236], [7.39, 2.613, 20.046], [9.203, 10.061, 23.246], [3.798, 10.468, 19.503], [0.252, 1.718, 15.941], [5.703, 8.597, 21.853], [9.052, 9.096, 19.614], [2.203, 0.82, 21.666], [2.204, 3.346, 21.855], [7.454, 0.854, 23.622], [3.169, 0.48, 13.874], [2.809, 8.008, 17.947], [5.773, 3.82, 14.966], [7.452, 7.479, 22.143], [3.951, 6.105, 23.614], [7.472, 10.353, 19.879], [4.105, 1.596, 18.19], [2.203, 10.062, 23.248], [3.954, 8.913, 23.674], [9.201, 0.815, 21.663], [5.711, 9.412, 19.605], [8.45, 6.041, 16.684], [0.392, 4.995, 19.55], [4.545, 8.467, 15.151], [6.022, 6.479, 16.236], [7.253, 6.612, 18.101], [3.953, 0.855, 23.618], [2.203, 8.595, 21.855], [5.773, 8.308, 17.908], [5.704, 6.071, 21.661], [2.073, 3.942, 19.626], [3.953, 2.23, 22.147], [9.203, 3.34, 21.858], [5.703, 4.814, 23.243], [7.45, 3.665, 23.673], [3.952, 7.481, 22.145], [9.312, 3.944, 19.739], [7.452, 8.913, 23.67], [2.315, 9.106, 19.602], [9.334, 0.248, 18.299], [0.454, 3.662, 23.673], [7.37, 7.827, 20.038], [5.704, 10.064, 23.246], [9.205, 8.592, 21.855], [0.45, 6.103, 23.623], [7.61, 1.374, 18.379], [4.005, 7.862, 20.066], [9.206, 6.064, 21.662], [0.364, 1.572, 17.934], [2.197, 6.069, 21.664], [3.954, 3.664, 23.672], [4.37, 1.565, 16.21], [1.503, 8.796, 16.527], [0.452, 7.475, 22.148], [0.525, 6.908, 16.752], [5.841, 4.083, 19.67], [10.156, 9.131, 15.825], [0.454, 8.912, 23.674], [7.452, 6.106, 23.614], [1.432, 10.209, 18.052], [2.203, 4.813, 23.246], [7.452, 2.227, 22.148], [0.454, 8.433, 20.064], [2.959, 5.329, 18.695], [0.453, 2.227, 22.147], [5.703, 3.347, 21.852], [7.672, 5.727, 13.798], [7.362, 1.531, 16.257], [0.414, 2.412, 20.021], [5.706, 0.821, 21.666], [9.203, 4.812, 23.246], [0.451, 0.852, 23.618], [4.064, 2.908, 19.971], [3.874, 4.012, 12.844], [5.414, 5.8, 18.774], [5.996, 8.24, 16.091], [0.943, 2.819, 14.72], [3.933, 6.754, 18.615], [1.876, 0.361, 12.381], [2.205, 2.522, 18.121], [3.075, 8.172, 13.014], [5.779, 3.007, 17.927], [5.868, 2.526, 16.093], [8.821, 0.256, 14.903], [8.782, 8.096, 17.99], [9.184, 7.62, 16.268], [5.805, 0.447, 18.244], [4.965, 0.002, 13.095], [1.139, 4.503, 15.239], [6.248, 5.491, 14.806], [2.571, 2.374, 14.1], [9.198, 2.829, 18.088], [7.682, 5.054, 19.375]]}, "structure_after_r2SCAN": {"cell_angstrom": [10.5, 10.5, 29.0], "elements": "O Si O O O O O O O O O O O Si Si Si O O Si Si O O O O Si Si O Si Si O Si O Si O O O O Si O Si Si O O O Si O O O O O Si O O O O O O O Si O Si O Si O O Si Si Si Si O O O O Hf O O O Hf O O O Hf O O Hf O O Hf Hf O O Hf O O O O Hf O O O O Hf Hf O Hf O Hf Hf O Hf O O O Hf O O Hf O O Hf O O O Hf Hf O Hf O O O O Hf Hf O O Hf O O O O O Hf O O La O Al Al Al O O O O Al La O Al O O O Al O O O", "tags": "10011000111011110011001000001110011011000111110101101001111000011100110012112122211122112221111112212122222121121222112122112111221221122111222111111111111111111111", "positions_angstrom": [[7.332, 9.124, 12.244], [8.002, 7.991, 6.212], [7.133, 3.147, 7.583], [7.861, 6.537, 9.675], [2.608, 6.464, 11.086], [8.863, 3.274, 5.675], [6.727, 7.056, 5.825], [1.797, 2.548, 8.662], [9.26, 7.445, 12.242], [2.375, 9.994, 15.193], [5.05, 5.826, 10.242], [3.029, 1.208, 6.748], [9.849, 10.054, 12.256], [6.264, 10.353, 12.029], [9.83, 3.506, 12.008], [0.947, 6.041, 15.317], [7.755, 9.486, 5.55], [6.931, 1.698, 5.326], [3.765, 7.397, 14.199], [2.628, 8.032, 11.427], [6.109, 5.636, 7.958], [7.339, 0.576, 7.686], [0.011, 3.194, 10.574], [2.779, 5.827, 8.563], [5.842, 5.8, 6.371], [6.678, 1.872, 8.453], [9.803, 2.257, 8.13], [6.895, 0.259, 6.127], [4.913, 9.223, 9.626], [10.1, 5.045, 12.422], [9.18, 6.144, 13.171], [10.271, 7.116, 8.343], [10.006, 3.238, 6.812], [1.247, 8.788, 11.083], [2.375, 6.903, 15.014], [5.298, 10.439, 6.13], [5.587, 3.011, 11.899], [7.015, 2.496, 11.498], [10.113, 4.796, 7.258], [2.876, 5.554, 6.964], [8.895, 7.682, 9.001], [7.171, 2.119, 9.936], [8.228, 3.452, 11.881], [5.782, 10.305, 10.474], [8.841, 8.861, 11.686], [10.342, 2.564, 13.222], [8.03, 8.326, 7.796], [3.176, 4.048, 10.647], [1.516, 6.285, 6.379], [7.697, 8.678, 15.393], [0.83, 10.321, 11.476], [4.183, 9.732, 8.295], [7.291, 1.095, 12.326], [0.881, 2.665, 6.163], [4.234, 6.1, 6.24], [9.056, 8.858, 10.092], [10.138, 6.603, 14.442], [3.781, 8.744, 10.615], [3.413, 5.479, 10.029], [3.01, 3.944, 6.77], [10.464, 6.344, 6.919], [6.355, 4.455, 5.555], [4.367, 0.51, 7.333], [4.703, 6.134, 13.783], [0.529, 0.709, 10.142], [6.246, 6.47, 9.321], [2.219, 2.569, 7.082], [7.271, 3.165, 5.97], [0.391, 2.159, 9.387], [5.841, 8.016, 9.176], [9.401, 7.14, 5.913], [5.075, 1.674, 8.236], [7.433, 2.518, 19.794], [9.262, 9.943, 22.991], [3.851, 10.388, 19.252], [0.291, 1.673, 15.743], [5.761, 8.479, 21.597], [9.111, 9.008, 19.377], [2.262, 0.702, 21.411], [2.262, 3.227, 21.599], [7.512, 0.736, 23.366], [3.334, 0.559, 13.952], [2.86, 7.92, 17.748], [5.841, 3.824, 14.775], [7.511, 7.361, 21.887], [4.01, 5.987, 23.358], [7.529, 10.267, 19.631], [4.153, 1.498, 17.913], [2.262, 9.944, 22.992], [4.013, 8.795, 23.418], [9.26, 0.696, 21.408], [5.759, 9.36, 19.389], [8.502, 5.974, 16.474], [0.46, 4.879, 19.324], [4.585, 8.48, 15.05], [6.065, 6.463, 16.066], [7.313, 6.544, 17.883], [4.012, 0.737, 23.362], [2.262, 8.477, 21.6], [5.864, 8.282, 17.712], [5.762, 5.953, 21.406], [2.138, 3.829, 19.376], [4.011, 2.112, 21.891], [9.261, 3.222, 21.602], [5.762, 4.696, 22.987], [7.508, 3.546, 23.417], [4.01, 7.363, 21.889], [9.36, 3.857, 19.492], [7.51, 8.795, 23.414], [2.372, 9.015, 19.396], [9.388, 0.162, 18.058], [0.513, 3.544, 23.417], [7.448, 7.731, 19.813], [5.762, 9.945, 22.991], [9.263, 8.474, 21.599], [0.509, 5.985, 23.367], [7.68, 1.282, 18.131], [4.072, 7.765, 19.833], [9.265, 5.946, 21.406], [0.421, 1.48, 17.716], [2.256, 5.951, 21.408], [4.012, 3.546, 23.417], [4.457, 1.453, 15.874], [1.536, 8.74, 16.365], [0.511, 7.357, 21.892], [0.541, 6.862, 16.642], [5.88, 3.993, 19.404], [10.23, 9.079, 15.6], [0.512, 8.793, 23.418], [7.511, 5.988, 23.358], [1.46, 10.132, 17.906], [2.261, 4.695, 22.99], [7.51, 2.109, 21.892], [0.509, 8.317, 19.83], [3.041, 5.221, 18.483], [0.512, 2.109, 21.891], [5.761, 3.229, 21.596], [7.702, 5.794, 13.629], [7.409, 1.489, 16.038], [0.478, 2.303, 19.772], [5.764, 0.703, 21.41], [9.262, 4.694, 22.991], [0.509, 0.734, 23.362], [4.122, 2.773, 19.721], [3.882, 4.041, 12.765], [5.469, 5.727, 18.554], [6.075, 8.225, 15.908], [0.967, 2.817, 14.564], [3.986, 6.664, 18.382], [1.962, 0.373, 12.461], [2.269, 2.432, 17.851], [3.061, 8.183, 12.976], [5.763, 2.944, 17.65], [5.938, 2.485, 15.839], [8.902, 0.225, 14.687], [8.831, 8.039, 17.758], [9.23, 7.575, 16.037], [5.853, 0.397, 18.018], [5.046, -0.014, 13.05], [1.154, 4.488, 15.111], [6.295, 5.498, 14.629], [2.617, 2.436, 14.031], [9.254, 2.74, 17.857], [7.724, 4.943, 19.12]]}, "run_times": ["melt and quench of 2 cells with the learned potential PET-MAD, 64 runs (164 atoms): 3,128 to 5,920 s each on 4 vCPUs (AMD EPYC).", "r²SCAN relaxation, 128 runs (164 atoms): 128 to 1,549 s each on 16 vCPUs (AMD EPYC, Intel Xeon).", "HSE06 single point, 4 runs (164 atoms): 584 to 747 s each on 16 vCPUs (Intel Xeon)."]}